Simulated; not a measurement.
{"formula": "CdI2Cl8", "space_group": "C2/c", "property": "Bader charges", "method": {"name": "r²SCAN+rVV10, with Bader's analysis of the density", "program": "our DFT code", "known_error": "In our tests on over 100 crystals, our DFT code's and VASP's mean charges of an element differed by 0.01 e in the median, and by about 0.3 e at most, in perchlorates, where our DFT code's match a calculation with all the electrons."}, "notes": ["Sites are numbered by element in the order of the structure's list, and are given only where an element's atoms differ by 0.05 e or more.", "A Bader charge is not an oxidation state: in a salt it's usually smaller, and in an alloy it also counts how the atoms share the space.", "Our own script averages the atoms' charges, and gives any maximum of the density on a bond between two like atoms of a non-metal or metalloid to those atoms.", "The values leave out spin–orbit coupling.", "The remaining notes are on the crystal's structure and ground state.", "The gap of a halide in r²SCAN+rVV10 is typically 25 to 35% too narrow, by our tests.", "With spin–orbit coupling a gap in r²SCAN+rVV10 is usually too narrow, so it needn't be nearer the real one than the gap without."], "caution": "The crystal's structure or ground state is in some doubt; see the notes after the results.", "structure": {"cell": {"a": 15.006, "b": 7.894, "c": 12.964, "beta": 122.61}, "sites": [["Cd", "4e", 0, 0.1573, 0.25], ["I", "8f", 0.2389, 0.5013, 0.4906], ["Cl", "8f", 0.0849, 0.1338, 0.4803], ["Cl", "8f", 0.0859, 0.374, 0.9733], ["Cl", "8f", 0.136, 0.3945, 0.2712], ["Cl", "8f", 0.1432, 0.0873, 0.787]], "relaxed_in": "r²SCAN+rVV10", "starting_structure": "a calculated one from the Alexandria database"}, "values": {"mean_charges_e": {"Cd": 1.22, "I": 1.15, "Cl": -0.44}, "charges_of_unlike_sites_e": {"Cl1": -0.5, "Cl2": -0.36, "Cl3": -0.45, "Cl4": -0.44}, "mean_basin_volumes_Å3": {"Cd": 16.1, "I": 25.9, "Cl": 30.6}}, "ground_state": {"method": "r²SCAN+rVV10", "program": "our DFT code", "energy_above_hull_meV_per_atom": 27, "magnetic_order": "none"}, "notes_on_the_results": {"notes": ["The basins leave out 3% of the cell, where the density is under 0.001 electrons per bohr³.", "The remaining notes are on the crystal's structure and ground state.", "The crystal's relaxation moved far from the starting structure."]}, "run_times": {"this_property": ["Our DFT code, r²SCAN+rVV10 single point with Bader charges (22 atoms, 60 k-points): 27 s on 16 vCPUs (Intel Xeon)."]}}